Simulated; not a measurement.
{"formula": "Sc2MgTi", "space_group": "P4/mmm", "property": "surface energy and work function", "of": {"face": "(1 0 1)", "termination": "half a plane of Ti, with Sc at 0.82 Å beneath it as cut"}, "method": {"name": "r²SCAN on a slab", "program": "dft", "known_error": "In our r²SCAN tests on four faces of Fe and Ni, work functions were 0.25 to 1.0 eV too low, and Fe's mean surface energy matched measurement; other magnets' are untested."}, "notes": ["The slab was started in the crystal's magnetic order, and no other was tried at the face.", "The surface stress is rough: in our test on one face of a metal, it went from 0.8 to 1.9 N/m with the mesh and the thickness.", "The moments are sizes, for each element's outermost atoms, however deep those lie. Each is within a sphere whose radius is about 0.4 of its atom's shortest bond, so a change in that bond at the face changes the value by that alone.", "The cut leaves half of one plane on each side, and a face that ends in a whole plane can have very different values.", "The slab is bare and stoichiometric. A learned potential (PET-OMat) chose its cut and starting positions, from which r²SCAN relaxed it, with its middle held. A reconstruction may have been missed, and no other thickness was tried."], "caution": "The crystal's structure or ground state is in some doubt; see the notes after the results.", "values": {"surface_energy_J_per_m2": 1.37, "work_function_eV": 3.45, "tensile_surface_stress_averaged_over_directions_N_per_m": 0.8, "outer_atoms_move_out_from_slab_middle_A": {"Ti": -0.29}, "moment_within_spheres_of_topmost_atoms_μB": {"Ti": 1.48}, "their_moment_within_spheres_in_the_crystal_μB": {"Ti": 1.15}}, "structure": {"cell": {"a": 3.258, "c": 8.449}, "sites": [["Sc", "2g", 0, 0, 0.2688], ["Mg", "1c", 0.5, 0.5, 0], ["Ti", "1d", 0.5, 0.5, 0.5]], "relaxed_in": "r²SCAN", "starting_structure": "a calculated one from the Alexandria database", "slab": {"atoms": 64, "thickness_A": 12.2, "surface_cell": {"a": 6.52, "b": 18.11, "gamma": 90.0}}}, "ground_state": {"method": "r²SCAN", "program": "dft", "energy_above_hull_meV_per_atom": 15, "magnetic_order": "antiferromagnetic"}, "notes_on_the_results": {"notes": ["The cut breaks 13.6 Sc–Mg (3.23 Å), 13.6 Sc–Ti (3.02 Å), 6.8 Sc–Sc (3.26 Å), 3.4 Mg–Mg (3.26 Å) and 3.4 Ti–Ti (3.26 Å) bonds per nm², for the two new faces together.", "Another cut of this face gives 1.37 J/m², as the mean of its two sides.", "The remaining notes are on the crystal's structure and ground state.", "Only some starts reach its moments, and DFT often gives such a metal moments that the real one lacks, so this one's may not be real."]}, "run_times": {"this_property": ["The learned potential PET-OMat, first guess at the structure, which DFT may not use (8 atoms): 8 s on 4 vCPUs (AMD EPYC).", "The learned potential PET-OMat, screening and relaxations of candidate slabs, 3 runs (at most 96 atoms): from 46 s (1 face) to 4.1 min (14 faces) on 16 vCPUs (AMD EPYC), summing to 6.2 min.", "r²SCAN relaxation in a fixed cell, 5 runs (spin-polarised, cell with vacuum): from 34 s (16 atoms, 64 k-points, 3 steps) to 9.9 min (64 atoms, 12 k-points, 6 steps) on 16 vCPUs, summing to 18 min.", "r²SCAN single point, 9 runs (spin-polarised): from 17 s (8 atoms, 1,152 k-points) to 10 min (32 atoms, 63 k-points, cell with vacuum) on 16 vCPUs, summing to 33 min.", "Together these used 15 vCPU-hours.", "These runs were for 5 cuts of its faces together."]}}